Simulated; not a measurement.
{"film": "amorphous In–Ga–Zn oxide (In:Ga:Zn = 3:2:1)", "defect": "one added H", "method": "Plane-wave PAW DFT in VASP 6.6.1, with the potentials In_d, Ga_d_GW, Zn, O and H, at 450 eV, in a periodic amorphous cell of about 72 metal atoms, made self-consistent at the one k-point (¼, ¼, ¼). Each run begins with a rough one in PBEsol, which in a charged cell gives a BRMIX warning, as it starts from neutral atoms. Every run is a single point at a structure that r²SCAN relaxed in our DFT code, in a cell that a learned potential had quenched. A defect's structure is a minimum from a search about one site. It needn't be the lowest there, nor its charge the stable one. The cell has one defect for about 100 O, and a uniform background cancels any charge. Its O are matched to the perfect film's by the least movement, which also names any vacant site, and a distance from the defect is from the nearest of that site and its H. r²SCAN and LAK are meta-GGAs, and HSE06 is a screened hybrid. A quadrupole coupling, as NMR sees it, is C_Q = eQV_zz/h, where V_zz is the largest principal value in size of the electric field gradient at the nucleus, with the atoms at rest and no spin. η is that tensor's asymmetry, from 0 to 1, and near 1 the sign of C_Q means little. Q is 2.85783 for ²H, −25.58 for ¹⁷O, 772 for ¹¹⁵In, 107 for ⁷¹Ga and 122 for ⁶⁷Zn, in mb (Pyykkö, Mol. Phys. 116, 1328, 2018), the last good to 8%. The cores are frozen, so their polarisation is left out. The atoms described are any H, any hydroxyl's O, the nearest metal to any H on metal and, where electrons are trapped, the nearby metal or pair of metals whose spheres gain most s electrons in r²SCAN. Beside an H, those must also match the metals that hold the electrons in our DFT code. If that leaves no O or no metal, the most changed one is added, which is that within 4 Å whose 1s level the defect moves most, up or down. In, Ga and Zn count as bonded to O within 2.65, 2.35 and 2.5 Å, and to H within 2.45, 2.2 and 2.25, and H to O within 1.3.", "film's_making": "The film is modelled by 8 cubic, periodic and stoichiometric cells of 174 atoms, with no surface and no hydrogen of their own. A learned potential cooled each from a melt, at 10 K/ps from 1,900 to 700 K, at no pressure. r²SCAN relaxed the cells to zero pressure, though a cube keeps a shear stress of about 1 GPa, and aged them: it put a vacancy (neutral, and +2) or a proton at each O, or a hydride beside each metal atom, relaxed, undid that and relaxed again, and kept any form that was over 0.04 eV lower with no O–O or metal–metal bond. A wider search can still find lower ones. A sputtered or ALD film isn't made so, and its structure may differ.", "known_errors": "Against PySCF's r²SCAN with all electrons in 11 small molecules, the gradients at In, Ga and Zn were on average 10 to 12% too small with the usual potentials, and 2 to 4% with semicore ones, which free the next s and p shells. With either they were about 4% too small at O, and 3% too large at H. In four cells of amorphous InGaZnO₄, semicore potentials raised In's by 10%, Ga's by 9% and Zn's by 4%. No value here is corrected for that. In five defects' cells with the usual potentials, a cutoff of 600 eV or four k-points moved an element's in r²SCAN by under 1% on average. No larger cell was tried, and no second code has repeated a film.", "lab_check": "Against seven measured couplings of Zn, Ga and O in crystalline oxides and hydroxides, r²SCAN's median miss was 20%, which misses our bar of 15%, LAK's 20% and HSE06's 18%. r²SCAN's were 20 to 26% too small at three Ga, 43% at the one Zn, and up to 17% too large at three O. With semicore potentials, which we tried afterwards, its median miss was 18%. We found none at In or H, or in a film.", "series": "Quadrupole couplings: added H atoms in amorphous In–Ga–Zn oxide (In:Ga:Zn = 3:2:1)", "cell": {"name": "cell 6, site 118", "atoms_with_no_defect": "In36 Ga24 Zn12 O102", "side_Å": 13.09, "film's_density_g/cm³": 6.15}, "charge": "+1", "hydrogen_is": "a hydroxyl", "atoms_within_4_Å_of_the_defect_or_described_below,_by_their_numbers_in_this_cell,_xyz_in_Å": "H 174: 0.00 0.00 0.00; O 92: 0.62 0.49 -0.56; O 145: 0.71 -1.23 1.48; Zn 62: -0.26 2.26 -0.08; O 157: -1.91 1.31 0.28; In 14: 2.35 -0.44 0.50; O 120: 0.43 -2.13 -1.43; In 31: -0.56 -2.53 0.40; In 32: 0.31 -0.29 -2.63; O 100: -2.03 -0.64 -2.30; In 27: -0.15 -1.01 3.35; O 118: 0.25 2.96 -1.91; O 134: 1.03 3.26 0.92; Ga 56: -2.59 1.44 2.01; In 21: -3.22 0.95 -1.26; O 99: 2.20 0.79 -2.80; O 146: 3.21 -1.39 -1.13; O 132: -1.60 -2.35 2.42; O 109: 3.30 1.19 1.36; O 151: -1.87 0.31 3.38; O 97: -2.56 -3.02 -0.26", "nuclei": [{"nucleus": "²H of atom 174", "is": "a hydroxyl's H", "neighbours_(and_how_many_O_each_metal_has)": "nearest O at 0.969 and 2.05 Å; its O has Zn at 2.03 Å (4 O), In at 2.23 Å (5 O), In at 2.24 Å (6 O)", "C_Q_MHz": {"r²SCAN": 0.284, "LAK": 0.284, "HSE06": 0.287}, "η": {"r²SCAN": 0.02, "LAK": 0.02, "HSE06": 0.02}}, {"nucleus": "¹⁷O of atom 92", "is": "a hydroxyl's O", "neighbours_(and_how_many_O_each_metal_has)": "Zn at 2.03 Å (4 O), In at 2.23 Å (5 O), In at 2.24 Å (6 O); H at 0.969 Å", "from_the_defect_Å": 0.97, "in_the_perfect_film": "Zn at 1.90 Å (4 O), In at 2.08 Å (5 O), In at 2.10 Å (6 O)", "moved_from_there_Å": 0.2, "in_the_perfect_film_in_r²SCAN": {"C_Q_MHz": 4.47, "η": 0.78}, "C_Q_MHz": {"r²SCAN": -5.37, "LAK": -5.76, "HSE06": -5.36}, "η": {"r²SCAN": 0.41, "LAK": 0.39, "HSE06": 0.41}}, {"nucleus": "⁶⁷Zn of atom 62", "is": "the most changed metal within 4 Å", "neighbours": "O at 1.92, 1.93, 2.02 and 2.03 Å; nearest metal Zn at 2.74 Å", "from_the_defect_Å": 2.27, "in_the_perfect_film": "O at 1.90, 1.94, 1.95 and 2.09 Å; nearest metal Zn at 2.79 Å", "moved_from_there_Å": 0.3, "in_the_perfect_film_in_r²SCAN": {"C_Q_MHz": 21.9, "η": 0.36}, "C_Q_MHz": {"r²SCAN": -22.3, "LAK": -22.6, "HSE06": -23.3}, "η": {"r²SCAN": 0.86, "LAK": 0.89, "HSE06": 0.84}}], "other_atoms_within_4_Å": {"columns": "the atom (and its neighbours), its distance from the defect in Å, C_Q in MHz in the perfect film in r²SCAN, the same here in r²SCAN, LAK and HSE06, and η here in r²SCAN", "rows": ["O 145 (In3) 2.05 4.22 4.77 4.32 5.09 0.16", "O 157 (InGaZn) 2.33 5.58 4.87 4.48 5.11 0.25", "In 14 (5 O) 2.45 -106 156 154 165 0.47", "O 120 (In3) 2.60 5.63 6.12 5.79 6.35 0.45", "In 31 (5 O) 2.62 232 193 189 204 0.45", "In 32 (6 O) 2.67 226 170 166 178 0.62", "O 100 (In3Ga) 3.14 -2.80 -2.90 -2.79 -2.99 0.32", "In 27 (5 O) 3.50 -225 -205 -202 -216 0.85", "O 118 (GaZn3) 3.53 3.72 4.17 3.97 4.28 0.88", "O 134 (GaZn2) 3.54 -4.18 -4.56 -4.30 -4.75 0.81", "Ga 56 (5 O) 3.59 -5.7 5.8 6.0 6.1 0.99", "In 21 (5 O) 3.59 174 154 154 165 0.59", "O 99 (In2Ga) 3.64 5.50 5.79 5.40 6.04 0.37", "O 146 (In3Zn) 3.68 2.06 2.27 2.17 2.43 0.52", "O 132 (In4) 3.73 -1.61 -1.58 -1.44 -1.69 0.72", "O 109 (In2Ga) 3.76 5.13 5.26 4.82 5.53 0.44", "O 151 (In3Ga) 3.88 3.24 3.37 3.24 3.47 0.67", "O 97 (InGa2) 3.96 5.19 5.30 4.94 5.50 0.67"]}, "run_times": ["r²SCAN ground state, with core levels and field gradients, in VASP, 2 runs (174 to 175 atoms): 574 to 658 s each on 16 vCPUs (AMD EPYC, Intel Xeon).", "LAK ground state, with core levels and field gradients, in VASP (175 atoms): 883 s on 16 vCPUs (AMD EPYC).", "HSE06 ground state, with core levels and field gradients, in VASP (175 atoms): 2,909 s on 16 vCPUs (AMD EPYC)."]}